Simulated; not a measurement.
{"formula": "Rb4CoBr6", "space_group": "Cc", "property": "orbital make-up of the electronic states", "method": {"name": "r²SCAN+U+rVV10 (U = 2.3 eV on Co), with Löwdin's projections of the states", "program": "our DFT code", "known_error": "In our tests on eleven compounds of Cr to Ni, VASP's U, which acts on other orbitals than our DFT code's, gave the d states 1 to 9 points more of the valence edge, in one made the lowest empty state another band's, and moved the d states' centre up by up to 0.4 eV and the anion's p down by up to 0.6 in the five where those were compared, while another choice of orbitals often changes a share by 10 to 60% of itself."}, "notes": ["Our DFT code projects the states on free atoms' orbitals, made orthogonal by Löwdin's method, and our own script averages over energy, so counts and shares are approximate.", "A shell's centre is the mean energy of the middle 80% of its filled states, over all its element's atoms, and its marks are the means around their 10% and 90% points. Its count includes its share of the bonds, so a formally empty shell has one too.", "Energies are from the valence-band top, and states are counted down to −12 eV, or −17 for Rb 4p and Br 4p. A shell may have gaps between its marks, so its centre is a mean and needn't be a level. Weight in a distant band can pull a mark far out, and the centre too.", "The U lowers the filled states of the shell that it acts on and raises the empty ones, so these figures depend on its size.", "The shares of the highest filled and the lowest empty state are means over any states that are degenerate with them. Those within 0.3 eV can differ, since a flatter band nearby can outweigh that state.", "The rest of the states lies in shells that aren't named, such as most elements' outer s, or in no orbital, as between the atoms. Most metals' empty p shells aren't projected on, so their neighbours' counts and shares take in part of that weight.", "These states are calculated without spin–orbit coupling, which would split Br 4p and Rb 4p.", "The remaining notes are on the crystal's structure and ground state.", "In our tests on five chlorides and bromides, the gap in r²SCAN with a U was up to 1.5 eV too narrow.", "r²SCAN+U+rVV10 can choose the wrong magnetic order, or give one to a crystal that really has none."], "caution": "The crystal's structure or ground state is in some doubt; see the notes after the results.", "values": {"filled_shells": {"Rb 4p": {"electrons_per_atom": 6.0, "centre_eV": -9.3, "lower_mark_eV": -9.5, "upper_mark_eV": -9.1}, "Co 3d": {"electrons_per_atom": 7.3, "centre_eV": -3.34, "lower_mark_eV": -4.8, "upper_mark_eV": -0.8}, "Br 4p": {"electrons_per_atom": 5.7, "centre_eV": -1.13, "lower_mark_eV": -2.8, "upper_mark_eV": -0.2}}, "shares_within_0.3_eV_of_the_valence_band_top_percent": {"Br 4p": 96, "Co 3d": 2, "the rest": 2}, "shares_within_0.3_eV_of_the_conduction_band_bottom_percent": {"Co 3d": 84, "Br 4p": 11, "the rest": 5}, "shares_of_the_highest_filled_state_percent": {"Br 4p": 96, "Co 3d": 2, "the rest": 2}, "shares_of_the_lowest_empty_state_percent": {"Co 3d": 85, "Br 4p": 9, "the rest": 6}}, "structure": {"cell": {"a": 14.291, "b": 6.979, "c": 16.544, "beta": 100.48}, "sites": [["Rb", "4a", 0, 0.2061, 0], ["Rb", "4a", -0.0222, 0.1997, 0.3171], ["Rb", "4a", 0.1504, 0.2765, 0.7109], ["Rb", "4a", 0.323, 0.2151, 0.0767], ["Co", "4a", 0.2694, 0.2192, 0.3177], ["Br", "4a", 0.0293, 0.3035, 0.5189], ["Br", "4a", 0.15, 0.229, 0.191], ["Br", "4a", 0.1987, -0.01, 0.3966], ["Br", "4a", 0.2831, 0.515, 0.3899], ["Br", "4a", 0.3467, 0.2912, 0.6294], ["Br", "4a", 0.4303, 0.1776, 0.2888]], "relaxed_in": "r²SCAN+U+rVV10 (U = 2.3 eV on Co)", "starting_structure": "a calculated one from the Alexandria database"}, "ground_state": {"method": "r²SCAN+U+rVV10", "program": "our DFT code", "energy_above_hull_meV_per_atom": 54, "magnetic_order": "antiferromagnetic"}, "notes_on_the_results": {"notes": ["The highest energy at which Rb 4p holds most of the states is −9.10 eV, and the next band begins 4.25 eV above that.", "The remaining notes are on the crystal's structure and ground state.", "The crystal's relaxation moved far from the starting structure.", "The electrons with a U may settle in several states, and this is the lowest that a search found in this cell."]}, "run_times": {"this_property": ["Our DFT code, r²SCAN+U+rVV10 single point with density of states (44 atoms, 36 k-points, 140-point k-mesh for the density of states, spin-polarised): 26 min on 16 vCPUs (Intel Xeon)."]}}